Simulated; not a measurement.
{"formula": "Li4MnSiO6", "space_group": "C2", "property": "orbital make-up of the electronic states", "method": {"name": "r²SCAN+U (U = 1.7 eV on Mn), with Löwdin's projections of the states", "program": "our DFT code", "known_error": "In our tests on eleven compounds of Cr to Ni, VASP's U, which acts on other orbitals than our DFT code's, gave the d states 1 to 9 points more of the valence edge, in one made the lowest empty state another band's, and moved the d states' centre up by up to 0.4 eV and the anion's p down by up to 0.6 in the five where those were compared, while another choice of orbitals often changes a share by 10 to 60% of itself."}, "notes": ["Our DFT code projects the states on free atoms' orbitals, made orthogonal by Löwdin's method, and our own script averages over energy, so counts and shares are approximate.", "A shell's centre is the mean energy of the middle 80% of its filled states, over all its element's atoms, and its marks are the means around their 10% and 90% points. Its count includes its share of the bonds, so a formally empty shell has one too.", "What a shell has below the lowest energy that is counted, as in the 2s bands of N, O and F, is left out, so its count can be short.", "Energies are from the valence-band top, and states are counted down to −12 eV. A shell may have gaps between its marks, so its centre is a mean and needn't be a level. Weight in a distant band can pull a mark far out, and the centre too.", "The U lowers the filled states of the shell that it acts on and raises the empty ones, so these figures depend on its size.", "The shares of the highest filled and the lowest empty state are means over any states that are degenerate with them. Those within 0.3 eV can differ, since a flatter band nearby can outweigh that state.", "The rest of the states lies in shells that aren't named, such as most elements' outer s, or in no orbital, as between the atoms. Most metals' empty p shells aren't projected on, so their neighbours' counts and shares take in part of that weight.", "The remaining notes are on the crystal's structure and ground state.", "In our tests on oxides, the gap in r²SCAN with a U missed measured ones by 0.5 eV on average, and was about as often too wide as too narrow.", "r²SCAN+U can choose the wrong magnetic order, or give one to a crystal that really has none."], "caution": "The crystal's structure or ground state is in some doubt; see the notes after the results.", "values": {"filled_shells": {"Mn 3d": {"electrons_per_atom": 4.8, "centre_eV": -3.49, "lower_mark_eV": -5.7, "upper_mark_eV": -0.9}, "Si 3p": {"electrons_per_atom": 0.8, "centre_eV": -4.63, "lower_mark_eV": -5.6, "upper_mark_eV": -2.3}, "O 2p": {"electrons_per_atom": 5.2, "centre_eV": -2.48, "lower_mark_eV": -5.3, "upper_mark_eV": -0.6}}, "shares_within_0.3_eV_of_the_valence_band_top_percent": {"O 2p": 87, "Mn 3d": 11, "the rest": 2}, "shares_within_0.3_eV_of_the_conduction_band_bottom_percent": {"Mn 3d": 50, "O 2p": 43, "Si 3p": 1, "the rest": 6}, "shares_of_the_highest_filled_state_percent": {"O 2p": 90, "Mn 3d": 9, "the rest": 1}, "shares_of_the_lowest_empty_state_percent": {"Mn 3d": 51, "O 2p": 40, "Si 3p": 1, "the rest": 7}}, "structure": {"cell": {"a": 4.833, "b": 8.36, "c": 4.962, "beta": 109.33}, "sites": [["Li", "2a", 0, 0, 0], ["Li", "2a", 0, 0.3208, 0], ["Li", "2a", 0, 0.6613, 0], ["Li", "2b", 0, 0.1603, 0.5], ["Mn", "2b", 0, 0.4931, 0.5], ["Si", "2b", 0, 0.8276, 0.5], ["O", "4c", 0.2109, 0.6684, 0.7199], ["O", "4c", 0.233, 0.8377, 0.2844], ["O", "4c", 0.2432, 0.9749, 0.7183]], "relaxed_in": "r²SCAN+U (U = 1.7 eV on Mn)", "starting_structure": "a calculated one from the Open Quantum Materials Database"}, "ground_state": {"method": "r²SCAN+U", "program": "our DFT code", "energy_above_hull_meV_per_atom": 35, "magnetic_order": "antiferromagnetic", "kind_of_order_is_decided_in_this_method": false}, "notes_on_the_results": {"notes": ["The remaining notes are on the crystal's structure and ground state.", "The magnetic order is undecided, since the lowest states are too close to rank with confidence.", "The gap depends on the order: in r²SCAN+U and on the same k-points, another state, with a net moment of 3.0 μB per formula unit, has a gap that is 0.23 eV narrower."]}, "run_times": {"this_property": ["Our DFT code, r²SCAN+U single point with density of states (24 atoms, 108 k-points, 1,176-point k-mesh for the density of states, spin-polarised): 1.8 min on 16 vCPUs (Intel Xeon)."]}}